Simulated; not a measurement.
{"formula": "Tl9GdTe6", "space_group": "I4/m", "property": "Bader charges", "method": {"name": "r²SCAN+rVV10, with Bader's analysis of the density", "program": "our DFT code", "known_error": "In our tests on over 100 crystals, our DFT code's and VASP's mean charges of an element differed by 0.01 e in the median, and by about 0.3 e at most, in perchlorates, where our DFT code's match a calculation with all the electrons."}, "notes": ["Sites are numbered by element in the order of the structure's list, and are given only where an element's atoms differ by 0.05 e or more.", "A Bader charge is not an oxidation state: in a salt it's usually smaller, and in an alloy it also counts how the atoms share the space.", "Our own script averages the atoms' charges, and gives any maximum of the density on a bond between two like atoms of a non-metal or metalloid to those atoms.", "The values leave out spin–orbit coupling.", "The remaining notes are on the crystal's structure and ground state.", "Without spin–orbit coupling, a narrow gap in r²SCAN+rVV10 of a compound of Sb, Te, Hg or Tl can be too wide as well as too narrow.", "With spin–orbit coupling a gap in r²SCAN+rVV10 is usually too narrow, so it needn't be nearer the real one than the gap without.", "r²SCAN+rVV10 can choose the wrong magnetic order, or give one to a crystal that really has none."], "caution": "The crystal's structure or ground state is in some doubt; see the notes after the results.", "structure": {"cell": {"a": 8.886, "c": 13.161}, "sites": [["Tl", "2a", 0, 0, 0], ["Tl", "16i", 0.1392, 0.3456, 0.1602], ["Gd", "2b", 0, 0, 0.5], ["Te", "4e", 0, 0, 0.264], ["Te", "8h", 0.1762, 0.6502, 0]], "relaxed_in": "r²SCAN+rVV10", "starting_structure": "a calculated one from the Materials Project"}, "values": {"mean_charges_e": {"Tl": 0.39, "Gd": 1.73, "Te": -0.88}, "charges_of_unlike_sites_e": {"Te1": -0.93, "Te2": -0.85}, "mean_basin_volumes_Å3": {"Tl": 29.3, "Gd": 19.1, "Te": 39.5}}, "ground_state": {"method": "r²SCAN+rVV10", "program": "our DFT code", "energy_above_hull_meV_per_atom": 0, "magnetic_order": "ferromagnetic", "kind_of_order_is_decided_in_this_method": false}, "notes_on_the_results": {"notes": ["The remaining notes are on the crystal's structure and ground state.", "The magnetic order is undecided, since the lowest states are too close to rank with confidence. The spins lie 8.9 Å or more apart and hardly couple, so they would be paramagnetic at all but the lowest temperatures."]}, "run_times": {"this_property": ["Our DFT code, r²SCAN+rVV10 single point with Bader charges (16 atoms, 128 k-points, spin-polarised): 1.7 min on 16 vCPUs (AMD EPYC)."]}}